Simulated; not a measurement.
{"formula": "Mg2Ti3O8", "space_group": "P6_3mc", "property": "spontaneous polarisation and its reversal", "method": {"name": "r²SCAN, by the Berry phase along a path from a relaxed non-polar structure, at 0 K", "program": "The DFT code, with our own scripts for that structure, the path, the branch and the barrier", "known_error": "No measurement tests this route's polarisation, but those of 22 ferroelectric phases were typically 28% from the measured ones in our tests."}, "notes": ["The polarisation by this route is the change from the reference, a non-polar structure halfway to the reversed crystal, on the one branch that the Berry phase follows over 11 points of a path from there to the crystal, which are interpolated and not relaxed. It is the charge that this route carries, and one that moves other atoms, or turns whole molecules, can give another size or the opposite sign.", "The reference was relaxed with its symmetry held, and is given with its own axes, origin and order of sites.", "The ideal field comes from the path's steepest slope of the energy against the polarisation, with the whole crystal turning over at once. Real crystals switch at far lower fields, by moving the walls between domains, if they don't break down first.", "The remaining notes are on the crystal's structure and ground state.", "In a wide-gap oxide of Ti, V, Nb, Ta, Mo or W, the gap in r²SCAN is typically 0 to 15% below the measured edge of absorption, by our tests."], "caution": "Some of these results are doubtful; see the notes after them.", "structure": {"cell": {"a": 5.915, "c": 9.341}, "sites": [["Mg", "2b", "1/3", "2/3", 0], ["Mg", "2b", "1/3", "2/3", 0.3931], ["Ti", "6c", 0.1628, 0.8372, 0.6726], ["O", "2a", 0, 0, 0.0649], ["O", "2b", "1/3", "2/3", 0.7856], ["O", "6c", 0.1634, 0.8366, 0.2713], ["O", "6c", 0.4811, 0.5189, 0.5503]], "relaxed_in": "r²SCAN", "starting_structure": "a calculated one from the Materials Project"}, "values": {"spontaneous_polarisation_μC_per_cm2": null, "switching_barrier_upper_bound_meV_per_atom": 455, "polar_well_depth_upper_bound_meV_per_atom": 168, "ideal_switching_field_upper_bound_MV_per_cm": 761, "polarisation_by_this_route_μC_per_cm2": 24.7, "its_components_along_the_axes_μC_per_cm2": {"c": 24.7}, "quanta_between_branches_μC_per_cm2": {"c": 52.9}, "shifts_along_the_polarisation_Å": {"Mg1": 0.53, "Mg2": 0.07, "Ti": 0.08, "O1": -0.16, "O2": 0.05, "O3": -0.07, "O4": 0.1}, "reference_band_gap_eV": 3.13, "reference_energy_above_the_crystal_meV_per_atom": 168, "reference_structure": {"space_group": "C2/c", "cell": {"a": 7.676, "b": 9.82, "c": 9.735, "beta": 99.61}, "sites": [["Mg", "8f", 0.1031, 0.1418, 0.0288], ["Ti", "4e", 0, 0.6509, 0.25], ["Ti", "8f", 0.1828, 0.0755, 0.7557], ["O", "8f", 0.0548, 0.0091, 0.3771], ["O", "8f", 0.0814, 0.2298, 0.6344], ["O", "8f", 0.1833, 0.457, 0.8326], ["O", "8f", 0.1984, 0.3178, 0.1166]]}}, "ground_state": {"method": "r²SCAN", "program": "dft", "energy_above_hull_meV_per_atom": 48, "magnetic_order": "none"}, "notes_on_the_results": {"notes": ["The polarisation is given as this route's and not as the crystal's, since a path with a barrier of over 300 meV per atom doesn't show that a field could reverse the crystal.", "The shifts of the crystal's sites run from the reference to the crystal, and are measured from the mean of the O atoms. The largest shift in any direction is 1.47 Å, of Mg.", "The path has a hump, 43% of the way from the crystal to the reference. It may be far smaller or absent on a better path, and another route could be easier. Without the hump, the barrier would be the reference's own height.", "The path has a gap at every point that was calculated.", "Another reference, in space group P6_3/mmc, lies 685 meV per atom above the crystal. Its unrelaxed path's barrier is 685 meV per atom. By that route the polarisation would be 187 μC/cm² along −c, since other atoms end in other places, and so more or less charge is carried across the crystal.", "The search went on to far references, which take a large shear, or a shift of over 1.2 Å for some atom or 0.56 Å as a root mean square, but any that DFT was given couldn't be relaxed, or changed too far as it relaxed.", "The remaining notes are on the crystal's structure and ground state.", "Learned potentials relaxed some other structures of this formula and put them higher, and DFT didn't calculate them, so one may still be lower."]}, "run_times": {"this_property": ["r²SCAN relaxation, 5 runs (26 atoms): from 6 s (4×4×4 k-mesh, 2 steps) to 20 s (32 k-points, 12 steps) on 16 vCPUs (AMD EPYC), summing to 57 s.", "r²SCAN relaxation (26 atoms, 48 k-points, 11 steps): 21 s on 4 vCPUs (AMD EPYC).", "r²SCAN single point, 2 runs (26 atoms): 12 s (120 k-points) and 16 s (147 k-points) on 16 vCPUs (AMD EPYC).", "r²SCAN single point (26 atoms, 180 k-points): 11 s on 4 vCPUs (AMD EPYC).", "r²SCAN single point with band energies, 3 runs (26 atoms): from 8 s (24 k-points, bands at 16 k-points) to 12 s (24 k-points, bands at 81 k-points) on 16 vCPUs (AMD EPYC), summing to 28 s.", "r²SCAN single point with band energies (26 atoms, 4×4×4 k-mesh, bands at 3 k-points): 10 s on 4 vCPUs (AMD EPYC).", "r²SCAN single point with Berry-phase polarisation, 13 runs (26 atoms, 75 k-points): 44 to 71 s each on 16 vCPUs (AMD EPYC), summing to 13 min.", "r²SCAN single point with Berry-phase polarisation, 8 runs (26 atoms): from 41 s to 80 s (both of those: 100 k-points) on 4 vCPUs (AMD EPYC), summing to 7.7 min.", "Together these used 4.4 vCPU-hours."]}}